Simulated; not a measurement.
{"formula": "La3CrC3", "space_group": "Cmcm", "property": "relaxed structure and formation energy", "method": {"name": "r²SCAN", "program": "dft", "known_error": "On alloys and other crystals with few anions or none in our tests, it missed measured formation enthalpies by 0.05 eV per atom and volumes by 1.5% on average. Its competing phases and elements may have used any of our builds. Put on one zero, their energies agreed within 0.13 meV per atom in nine of ten, but about one magnetic run in fifty ended in another state."}, "notes": ["A learned potential took the relaxation's first steps, and DFT finished it. No distortion of lower symmetry was looked for, except any that an order of spins or orbitals brings, so the crystal may be unstable against one.", "The hull is built from a list of measured and predicted phases of these elements, in the same method. Most of those were relaxed by a learned potential and then loosely by DFT, which in a few left the potential's cell as it was.", "In our tests the cohesive energies of 22 transition metals missed by 0.4 eV per atom on average, and a compound carries its elements' errors in proportion.", "The states at the Fermi level are averaged over about 0.1 eV.", "A label such as La1 counts that element's sites, in the structure's order.", "Our list of phases has no other structure of this formula, so none was compared.", "r²SCAN puts the magnetic metals Cr, Fe and Co too low in energy beside many of their compounds, so one that has been made can seem unstable, most of all where that element is among its competing phases. In our tests, the formation energies of CoSb, Co₂P, Zr₂Co, HfCo₂, FeGe, FeSi and Cr₃Si lay about 0.1 to 0.2 eV per atom above measured ones, but those of Pt's alloys with Cr or Fe (CrPt₃, FePt, FePt₃ and Fe₃Pt) lay about as far below."], "structure": {"cell": {"a": 8.847, "b": 10.781, "c": 5.553}, "sites": [["La", "4c", 0, 0.1135, 0.25], ["La", "8g", 0.2006, 0.38, 0.25], ["Cr", "4c", 0, 0.7008, 0.25], ["C", "4c", 0, 0.873, 0.25], ["C", "8g", 0.1862, 0.6285, 0.25]], "relaxed_in": "r²SCAN", "before_relaxation": {"source": "a calculated one from the Alexandria database", "space_group": "Cmcm", "cell": {"a": 8.883, "b": 10.788, "c": 5.532}, "sites": [["La", "4c", 0, 0.1136, 0.25], ["La", "8g", 0.2016, 0.3799, 0.25], ["Cr", "4c", 0, 0.7002, 0.25], ["C", "4c", 0, 0.8731, 0.25], ["C", "8g", 0.1879, 0.6287, 0.25]]}}, "values": {"formation_energy_eV_per_atom": -0.202, "energy_above_hull_meV_per_atom": 48, "cohesive_energy_eV_per_atom": 5.65, "band_gap_eV": 0.0, "states_at_fermi_level_per_eV_per_atom": 0.33, "unenhanced_sommerfeld_coefficient_mJ_per_K2_per_mol_of_atoms": 0.79, "density_g_per_cm3": 6.33, "volume_Å3_per_atom": 18.91, "magnetic_order": "none", "dimensions_of_bonding": 3, "is_polar": false, "nearest_neighbours_Å": {"Cr–C": 1.82, "La–C": 2.59}, "neighbours": {"La1": "5 C (1 at 2.59 and 4 at 2.78 Å), 10 La at 3.38 to 3.84 Å and 2 Cr at 3.42 Å", "La2": "5 C at 2.65 to 2.89 Å, 3 Cr (1 at 3.28 and 2 at 3.41 Å) and 7 La at 3.38 to 3.84 Å", "Cr": "3 C (2 at 1.82 and 1 at 1.86 Å) and 8 La (2 at 3.28, 4 at 3.41 and 2 at 3.42 Å) [CrC₃ trigonal plane]", "C1": "1 Cr at 1.86 Å and 5 La (1 at 2.59, 2 at 2.65 and 2 at 2.78 Å)", "C2": "1 Cr at 1.82 Å and 5 La (1 at 2.68, 3 at 2.78 and 1 at 2.89 Å)"}, "lowest_mixture_of_other_formulas": [{"formula": "La12Cr5C15", "space_group": "P-62m", "share_of_atoms": 0.762, "formation_energy_eV_per_atom": -0.265, "structure_is_by_analogy": true}, {"formula": "La2C", "space_group": "R-3m", "share_of_atoms": 0.214, "formation_energy_eV_per_atom": -0.223, "structure_is_by_analogy": true}, {"formula": "Cr", "share_of_atoms": 0.024}], "energy_above_that_mixture_meV_per_atom": 48}, "notes_on_the_results": {"notes": ["Through its 5 C, La1 shares edges with 8 La, and corners with 4 La (La–C–La 73 to 174°) and 5 Cr. Through its 5 C, La2 shares edges with 7 La and 1 Cr, and corners with 6 La (La–C–La 73 to 177°) and 3 Cr. Through its 3 C, Cr shares edges with 2 La, and corners with 11 La.", "The formation energy is relative to double hcp La, antiferromagnetic bcc Cr and graphite.", "No lower state came from starting with parallel or opposed spins."]}, "run_times": {"relaxation_and_ground_state": ["The learned potential PET-OMat, first guess at the structure, which DFT may not use (14 atoms): 8 s on 4 vCPUs (Intel Xeon).", "r²SCAN single point, 7 runs (14 atoms): from 13 s (128 k-points, light settings) to 29 s (120 k-points, spin-polarised, light settings) on 4 vCPUs (AMD EPYC), summing to 2.4 min.", "r²SCAN single point, 13 runs: from 11 s (14 atoms, 120 k-points, spin-polarised, light settings) to 26 s (28 atoms, 64 k-points, spin-polarised, light settings) on 16 vCPUs (AMD EPYC), summing to 4.1 min.", "r²SCAN relaxation (14 atoms, 180 k-points, 6 steps): 17 s on 16 vCPUs (AMD EPYC).", "r²SCAN single point with band energies (14 atoms, 180 k-points, bands at 137 k-points): 16 s on 16 vCPUs (AMD EPYC).", "Together these used 84 vCPU-minutes."]}}